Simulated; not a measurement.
{"material": "amorphous Al₂Ti₂O₇ on Si", "family": "amorphous insulators on silicon, germanium and other cubic channels", "design": {"channel": "Si", "host": "Ti", "guest": "Al", "share": 0.5, "nitrogen": 0}, "what": "one cell of amorphous Al₂Ti₂O₇", "formula": "Al20Ti20O70", "method": "Quenched from the melt with the learned potential PET-MAD, which also gave the vibrations, and relaxed with its cell in r²SCAN (our DFT code). The gap with vibrations is from one snapshot, so its difference from the gap at rest is noisy. A gap is at Γ. It passes over one filled level for every 20 anions, and up to as many empty ones that are spread over fewer than ten atoms. The optical permittivity is from r²SCAN in VASP.", "check_against_measurements": {"summary": "This method failed its check, against internal photoemission from one group on 12 channels and photoemission from seven groups on silicon. Between channels, a change in the insulator's conduction edge over the channel's valence edge was 0.68 eV off (root mean square), where 0.5 was allowed and predicting no change gives 0.70. A change of insulator was 0.69 eV off for electrons, against 0.64, and 0.87 for holes, against 0.92. Without silica, both were about twice as far off as predicting no change. Against internal photoemission, the conduction edges of insulators other than silica lay 0.5 eV too low on silicon, on average, and 0.5 eV too high on germanium. Barriers for holes were 0.7 eV too high on average, and Al₂O₃'s and HfO₂'s on silicon 0.9 to 2.3 eV too high. Nine of the alloy channels weren't compared, SiGe among them. The channel's gap, which the barrier for electrons subtracts, is unchecked, as are the density, the permittivity and the bonds.", "properties": {}}, "caveats": ["By our own rule, a cell is partly crystallised if its cations' strongest Bragg peak is over half a perfect crystal's. Glassy ones have 0.15 to 0.4 of it, and some lie between.", "The hybrid's gaps of these glasses can miss those of real films by about 2 eV either way. Silica's is 9.9 eV against a measured 8.9 (Afanas'ev and Stesmans, 2000)."], "quench_ps": 14.1, "partly_crystallised": false, "density_g_cm3": 2.952, "optical_permittivity_zz": 3.323, "gap_ev": {"r2scan": 3.294, "hse06": 4.589, "dielectric_dependent_pbe0": 5.888, "dielectric_dependent_pbe0_with_vibrations": 5.588}, "cations": {"Al": {"anions_around": 4.3, "median_bond_angstrom": 1.789}, "Ti": {"anions_around": 5.25, "median_bond_angstrom": 1.921}}, "largest_force_left_ev_angstrom": 0.033, "structure_from_learned_potential": {"lattice_angstrom": [[11.378, 0.0, 0.0], [0.0, 11.378, 0.0], [0.0, 0.0, 11.378]], "sites_fractional": [["Ti", 0.0282, 0.6993, 0.5941], ["O", 0.667, 0.0329, 0.2623], ["O", 0.3562, 0.686, 0.0253], ["Ti", 0.198, 0.6588, 0.1008], ["Al", 0.7869, 0.6938, 0.7589], ["Ti", 0.0686, 0.7777, 0.8573], ["O", 0.9914, 0.5395, 0.5665], ["Al", 0.1689, 0.4239, 0.7853], ["Al", 0.5654, 0.6788, 0.2763], ["O", 0.5145, 0.5405, 0.8804], ["Al", 0.2654, 0.4058, 0.2582], ["O", 0.1101, 0.9338, 0.3243], ["O", 0.3764, 0.7822, 0.5319], ["Al", 0.7174, 0.5483, 0.5151], ["Al", 0.1664, 0.2346, 0.0274], ["Al", 0.5433, 0.3135, 0.6341], ["O", 0.9463, 0.7201, 0.7323], ["O", 0.8308, 0.6465, 0.1298], ["Al", 0.851, 0.2011, 0.7521], ["O", 0.617, 0.568, 0.3855], ["O", 0.5883, 0.6233, 0.1357], ["O", 0.8331, 0.2834, 0.8855], ["O", 0.8297, 0.3252, 0.6548], ["Ti", 0.2454, 0.0105, 0.9638], ["O", 0.9249, 0.9775, 0.1119], ["O", 0.4072, 0.3581, 0.6959], ["Al", 0.6407, 0.8916, 0.2085], ["O", 0.5999, 0.3175, 0.7898], ["O", 0.815, 0.44, 0.4552], ["O", 0.2812, 0.0294, 0.5633], ["O", 0.0044, 0.4498, 0.7916], ["O", 0.011, 0.31, 0.4887], ["O", 0.669, 0.7922, 0.3266], ["O", 0.4347, 0.3161, 0.4914], ["Ti", 0.4557, 0.3999, 0.8505], ["Ti", 0.3051, 0.6697, 0.636], ["O", 0.8906, 0.8232, 0.2845], ["O", 0.1847, 0.313, 0.6614], ["O", 0.1492, 0.0732, 0.0756], ["O", 0.9722, 0.8023, 0.4837], ["Al", 0.0058, 0.1016, 0.1365], ["O", 0.6379, 0.2043, 0.5639], ["O", 0.7561, 0.081, 0.7425], ["O", 0.17, 0.707, 0.4181], ["Ti", 0.0494, 0.794, 0.3268], ["Ti", 0.4109, 0.9525, 0.5295], ["O", 0.4207, 0.39, 0.2894], ["O", 0.4636, 0.1658, 0.1837], ["Ti", 0.8767, 0.83, 0.1001], ["O", 0.9911, 0.51, 0.3023], ["Al", 0.9685, 0.1807, 0.4103], ["O", 0.3304, 0.9236, 0.3759], ["O", 0.0495, 0.7054, 0.1726], ["Al", 0.3777, 0.6128, 0.8935], ["O", 0.7402, 0.6641, 0.8993], ["O", 0.7239, 0.8577, 0.0865], ["Ti", 0.7978, 0.8203, 0.4246], ["O", 0.2846, 0.165, 0.3539], ["O", 0.2178, 0.5251, 0.6618], ["O", 0.1346, 0.3305, 0.9095], ["O", 0.2169, 0.5264, 0.1741], ["O", 0.0072, 0.2347, 0.0518], ["O", 0.2599, 0.2992, 0.1374], ["Al", 0.9584, 0.5696, 0.1694], ["O", 0.7254, 0.8253, 0.7103], ["O", 0.3713, 0.7004, 0.7677], ["O", 0.1591, 0.7496, 0.6682], ["O", 0.2265, 0.4094, 0.4139], ["O", 0.5015, 0.8268, 0.2046], ["Al", 0.6192, 0.1624, 0.1902], ["Ti", 0.7066, 0.5963, 0.0364], ["Ti", 0.436, 0.2187, 0.3541], ["Ti", 0.204, 0.0403, 0.4134], ["O", 0.265, 0.7767, 0.2027], ["O", 0.301, 0.4757, 0.8695], ["Al", 0.8983, 0.465, 0.6805], ["Ti", 0.6749, 0.3034, 0.9473], ["O", 0.6823, 0.1905, 0.0575], ["Al", 0.3874, 0.8118, 0.1087], ["O", 0.7736, 0.6925, 0.5012], ["Al", 0.0738, 0.2194, 0.6107], ["O", 0.8161, 0.1867, 0.4371], ["O", 0.616, 0.2384, 0.329], ["O", 0.4912, 0.3191, 0.9894], ["Al", 0.9703, 0.4512, 0.4363], ["Ti", 0.6845, 0.9655, 0.6641], ["O", 0.9514, 0.8054, 0.953], ["Al", 0.7532, 0.3111, 0.519], ["O", 0.7328, 0.9622, 0.4978], ["O", 0.3034, 0.1683, 0.9561], ["O", 0.4956, 0.0762, 0.4334], ["O", 0.6168, 0.4259, 0.5474], ["O", 0.5239, 0.9673, 0.6436], ["O", 0.421, 0.6398, 0.3333], ["O", 0.7134, 0.4343, 0.0189], ["Ti", 0.6617, 0.1069, 0.4273], ["O", 0.0741, 0.1033, 0.5018], ["O", 0.9743, 0.4765, 0.0467], ["O", 0.9958, 0.1718, 0.7282], ["Ti", 0.4837, 0.4813, 0.4197], ["Ti", 0.2872, 0.4033, 0.5627], ["Al", 0.3905, 0.2378, 0.0701], ["O", 0.7753, 0.5603, 0.6748], ["O", 0.3928, 0.5423, 0.5379], ["O", 0.1588, 0.9133, 0.8714], ["Ti", 0.3132, 0.758, 0.3685], ["O", 0.0187, 0.1536, 0.2756], ["O", 0.3644, 0.9347, 0.0241], ["O", 0.1441, 0.6671, 0.9419], ["Ti", 0.9735, 0.361, 0.9459]]}, "structure_after_r2scan": {"lattice_angstrom": [[11.633, -0.094, -0.169], [-0.094, 11.359, -0.258], [-0.169, -0.258, 11.148]], "sites_fractional": [["Ti", 0.0205, 0.7042, 0.5887], ["O", 0.6635, 0.0326, 0.2598], ["O", 0.3507, 0.6864, 0.0337], ["Ti", 0.1959, 0.6518, 0.1016], ["Al", 0.7895, 0.6954, 0.7614], ["Ti", 0.0655, 0.7667, 0.8589], ["O", 0.9891, 0.5418, 0.5647], ["Al", 0.1741, 0.427, 0.7887], ["Al", 0.5614, 0.6818, 0.2811], ["O", 0.5189, 0.5446, 0.8957], ["Al", 0.2728, 0.4054, 0.2583], ["O", 0.1131, 0.9417, 0.3177], ["O", 0.3657, 0.7874, 0.5435], ["Al", 0.7221, 0.5499, 0.5098], ["Al", 0.1674, 0.2328, 0.0218], ["Al", 0.5467, 0.3178, 0.6326], ["O", 0.9427, 0.7243, 0.7298], ["O", 0.8287, 0.6459, 0.1283], ["Al", 0.8505, 0.2059, 0.7441], ["O", 0.6125, 0.5785, 0.3945], ["O", 0.5874, 0.6219, 0.139], ["O", 0.8333, 0.2882, 0.8834], ["O", 0.8269, 0.3295, 0.6509], ["Ti", 0.2402, 0.0053, 0.9718], ["O", 0.9202, 0.9769, 0.0973], ["O", 0.4134, 0.3608, 0.6956], ["Al", 0.6395, 0.8872, 0.2059], ["O", 0.6025, 0.3225, 0.7914], ["O", 0.8097, 0.4355, 0.4457], ["O", 0.2868, 0.0374, 0.5704], ["O", 0.0105, 0.4497, 0.7873], ["O", 0.0054, 0.3138, 0.4883], ["O", 0.6756, 0.7917, 0.324], ["O", 0.4377, 0.3154, 0.4911], ["Ti", 0.4614, 0.401, 0.856], ["Ti", 0.2991, 0.6687, 0.6426], ["O", 0.8946, 0.8287, 0.2789], ["O", 0.1911, 0.3121, 0.6624], ["O", 0.1472, 0.0739, 0.0818], ["O", 0.9791, 0.8171, 0.4819], ["Al", 0.0009, 0.1032, 0.1242], ["O", 0.6382, 0.2057, 0.5654], ["O", 0.7608, 0.0815, 0.7424], ["O", 0.1649, 0.7111, 0.418], ["Ti", 0.0533, 0.8, 0.3241], ["Ti", 0.4094, 0.9544, 0.5359], ["O", 0.4253, 0.3959, 0.2902], ["O", 0.4666, 0.1656, 0.1807], ["Ti", 0.869, 0.8296, 0.0948], ["O", 0.9847, 0.5146, 0.302], ["Al", 0.9624, 0.1801, 0.4063], ["O", 0.3315, 0.9218, 0.3804], ["O", 0.0516, 0.7008, 0.1734], ["Al", 0.3838, 0.6128, 0.9012], ["O", 0.7388, 0.6613, 0.8979], ["O", 0.7178, 0.8521, 0.081], ["Ti", 0.8072, 0.8195, 0.4204], ["O", 0.2892, 0.159, 0.3503], ["O", 0.221, 0.5226, 0.6652], ["O", 0.141, 0.3376, 0.912], ["O", 0.22, 0.5246, 0.1793], ["O", 0.0122, 0.2281, 0.0332], ["O", 0.2653, 0.2964, 0.1361], ["Al", 0.9536, 0.5714, 0.1674], ["O", 0.7244, 0.82, 0.708], ["O", 0.37, 0.7009, 0.7774], ["O", 0.1517, 0.7403, 0.674], ["O", 0.232, 0.4008, 0.4129], ["O", 0.5011, 0.8264, 0.2105], ["Al", 0.62, 0.1636, 0.1901], ["Ti", 0.6994, 0.5967, 0.0355], ["Ti", 0.4409, 0.2096, 0.3555], ["Ti", 0.2097, 0.0426, 0.4169], ["O", 0.2595, 0.7781, 0.2086], ["O", 0.3103, 0.4745, 0.8729], ["Al", 0.9013, 0.4677, 0.6774], ["Ti", 0.6808, 0.3006, 0.9467], ["O", 0.6823, 0.1898, 0.0572], ["Al", 0.3796, 0.8159, 0.1207], ["O", 0.7984, 0.6856, 0.4878], ["Al", 0.073, 0.2274, 0.6087], ["O", 0.8138, 0.1793, 0.4408], ["O", 0.6173, 0.2375, 0.3359], ["O", 0.4893, 0.3119, 0.9878], ["Al", 0.9615, 0.4498, 0.4309], ["Ti", 0.6866, 0.961, 0.6657], ["O", 0.9499, 0.7891, 0.9549], ["Al", 0.7471, 0.3108, 0.5116], ["O", 0.7331, 0.9591, 0.4993], ["O", 0.2964, 0.1607, 0.9517], ["O", 0.4965, 0.0732, 0.4316], ["O", 0.6177, 0.4285, 0.5447], ["O", 0.5297, 0.9693, 0.646], ["O", 0.4201, 0.6452, 0.3381], ["O", 0.7114, 0.4342, 0.0252], ["Ti", 0.6628, 0.0994, 0.43], ["O", 0.0777, 0.1113, 0.493], ["O", 0.9747, 0.4748, 0.0441], ["O", 0.9935, 0.1828, 0.7243], ["Ti", 0.4848, 0.484, 0.4251], ["Ti", 0.2924, 0.3999, 0.565], ["Al", 0.3898, 0.2336, 0.0667], ["O", 0.7804, 0.5623, 0.6697], ["O", 0.3903, 0.5446, 0.5424], ["O", 0.1523, 0.9035, 0.8771], ["Ti", 0.3096, 0.7551, 0.3754], ["O", 0.9894, 0.1666, 0.2621], ["O", 0.3585, 0.9377, 0.0381], ["O", 0.1409, 0.6546, 0.9398], ["Ti", 0.98, 0.3594, 0.9372]]}, "run_times": ["r²SCAN and HSE06 on the channel's crystal in our DFT code (8 atoms): 26 s on 16 vCPUs (Intel Xeon).", "melt, quench and vibrations of the glass with PET-MAD, 6 runs (110 atoms): 818 to 1,363 s each on 4 vCPUs (Intel Xeon).", "r²SCAN relaxation of the glass in our DFT code, 6 runs (110 atoms): 114 to 442 s each on 16 vCPUs (AMD EPYC, Intel Xeon).", "levels of the glass in our DFT code, once with HSE06 and twice with dielectric-dependent PBE0, 6 runs (110 atoms): 258 to 387 s each on 16 vCPUs (AMD EPYC, Intel Xeon).", "melt and quench of the insulator on the channel with PET-MAD, 10 runs (225 atoms): 564 to 2,998 s each on 16 vCPUs (AMD EPYC, Intel Xeon).", "r²SCAN relaxation of the stack in our DFT code, 10 runs (225 atoms): 128 to 226 s each on 16 vCPUs (AMD EPYC, Intel Xeon)."]}